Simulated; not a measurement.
{"conductor": "MoP (WC type)", "boundary": "Σ13 (31-40) twin boundary", "disorientation_deg": 27.8, "series": ["The resistance of grain boundaries in MoP (WC type): twins by 180° on planes through [0001]", "The resistance of grain boundaries in MoP (WC type): twins by 180° about the boundary's normal", "The resistance of the Σ13 (31-40) twin boundary in WC type conductors"], "method": "Landauer transmission at zero bias between two semi-infinite perfect crystals, from plane-wave PAW DFT in our DFT code, in r²SCAN, PBEsol and LAK (the meta-GGA of Lebeda, Aschebrock and Kümmel), all on one structure. The junction's potential comes from a slab of 126 atoms, with about 15 Å or more of each crystal, k-points that span 57 Å or more, Fermi–Dirac occupations at 300 K and no search for lower electronic states. Each crystal's potential comes from a bulk run of its own. The plane waves fade out smoothly around 450 eV in r²SCAN, 300 eV in PBEsol and 570 eV in LAK. The conductance per area, G, is averaged over the electrons' energies at 300 K, with the atoms at rest, and is summed over 430 inequivalent k-points in r²SCAN, which the program refined. With G₁ and G₂ the perfect crystals' ballistic conductances, the specific resistance is 1/G − (1/G₁ + 1/G₂)/2, a formula that takes the arriving electrons' directions to be randomised. 1 fΩ m² is 10⁻¹⁵ Ω m². In r²SCAN, PBEsol and LAK we left out the program's second self-consistent run, at 300 K and on refined k-points.", "structure_found_by": "The clean boundary is flat, ordered and at 0 K. 660 trials on interatomic potentials, ranked by the learned potential PET-MAD, proposed its forms, at the crystal's own composition. r²SCAN relaxed the best in a periodic bicrystal, whose boundaries are about 13 Å apart, and this is the lowest that ended soundly, or the simplest that ties with it. It was then set between two perfect crystals at r²SCAN's lattice, which were held at the offset of that bicrystal's grains, and r²SCAN relaxed the 19 Å between them again, in a slab with about 7 Å or more of each.", "tests": "On 15 ordered grain boundaries in 11 conductors, 25 Å of each crystal in the slab changed the resistance by at most 0.5%. Relaxing a region about 10 Å thicker around each of those boundaries changed its resistance by at most 2%. As a second code, SIESTA with TBtrans repeated 200 of our smaller ordered boundaries in PBEsol, on the same structures and by the same formula. Of those, 95 had a guest, and 183 were drawn at random. It gave no result on 2 more. Our DFT code's whole resistance differed from SIESTA's by a median 1.3%, and by at most 20%.", "lab_check": "We found no usable measurement of the resistance of a boundary or fault in such a compound. On elemental metals' clean boundaries this method missed its lab check, as in earlier studies, since real polycrystals resisted up to several times as much.", "doubts": ["Some of these results are doubtful; see the notes after them."], "results": {"r²SCAN": {"specific_resistance_fOhm_m2": 3.65, "conductance_per_fOhm_m2": 0.1882, "perfect_crystal's_ballistic_conductance_per_fOhm_m2": 0.6, "percent_of_channels_reflected": 68.6, "program's_estimate_of_the_k_sum's_error_in_the_conductance_percent": 0.7}, "PBEsol": {"specific_resistance_fOhm_m2": 3.42, "conductance_per_fOhm_m2": 0.1987, "perfect_crystal's_ballistic_conductance_per_fOhm_m2": 0.618, "percent_of_channels_reflected": 67.9, "program's_estimate_of_the_k_sum's_error_in_the_conductance_percent": 0.8}, "LAK": {"specific_resistance_fOhm_m2": 3.91, "conductance_per_fOhm_m2": 0.1779, "perfect_crystal's_ballistic_conductance_per_fOhm_m2": 0.585, "percent_of_channels_reflected": 69.6, "program's_estimate_of_the_k_sum's_error_in_the_conductance_percent": 0.8}}, "range_across_methods_as_percent_of_their_mean": 13.6, "resistivity_that_one_such_boundary_across_a_line_every_10_nm_would_add_uOhm_cm": {"r²SCAN": 36.5, "PBEsol": 34.2, "LAK": 39.1}, "copper_calculated_likewise": {"boundary": "Σ5 (210)[001] symmetric tilt boundary", "specific_resistance_fOhm_m2": {"r²SCAN": 0.142, "PBEsol": 0.14, "LAK": 0.146}, "this_boundary's_over_that": {"r²SCAN": 26, "PBEsol": 24, "LAK": 27}}, "the_boundary": {"about": "In r²SCAN, for the clean boundary in the periodic bicrystal. A bond joins unlike atoms within 3.07 Å. An atom is disturbed if its neighbours lie, as a root mean square, over a tenth of the shortest bond from their places in either grain.", "lattice_constants_A": [3.235, 3.235, 3.181], "energy_J_m2": 1.245, "excess_volume_A3_per_A2": 0.14, "repeat's_area_A2": 37.1, "the_boundary's_plane_is": "no mirror or glide plane", "disturbed_atoms_per_nm2": 43.1, "net_bonds_missing_per_nm2": 5.4, "shortest_distances_A": {"bicrystal": {"Mo–Mo": 3.03, "Mo–P": 2.3, "P–P": 2.62}, "bulk": {"Mo–Mo": 3.18, "Mo–P": 2.45, "P–P": 3.18}}}, "its_electrons": {"method": "r²SCAN", "percent_reflected_at_0.15_eV_below_the_Fermi_level_at_it_and_0.15_eV_above": [69, 69, 69], "least_and_most_Bader_charge_e": {"between_the_crystals": {"Mo": [0.67, 0.88], "P": [-0.91, -0.6]}, "in_the_lower_crystal": {"P": -0.81, "Mo": 0.81}}}, "structure": {"repeat_in_the_plane_A": [[3.1813, 0.0, 0.0], [0.0, 11.6648, 0.0]], "lower_crystal": {"fills_the_heights_below_A": 3.219, "vectors_A": [[3.1813, 0.0, 0.0], [0.0, 11.6648, 0.0], [0.0, -3.1405, 0.7771]], "atoms_A": [["Mo", -0.795, 1.518, 4.902], ["P", 0.795, 0.172, 6.197]]}, "atoms_between_A": [["Mo", 2.386, 7.797, 3.362], ["P", 0.795, 9.592, 3.868], ["Mo", 2.386, 4.665, 4.118], ["P", 0.795, 6.452, 4.655], ["Mo", 2.386, 1.515, 4.894], ["P", 0.795, 3.317, 5.402], ["Mo", 2.386, 10.04, 5.682], ["P", 0.795, 0.173, 6.192], ["Mo", 2.386, 6.888, 6.475], ["P", 0.795, 8.682, 6.985], ["Mo", 2.386, 3.781, 7.217], ["P", 0.795, 5.555, 7.788], ["Mo", 2.386, 0.634, 8.001], ["P", 0.795, 2.457, 8.481], ["Mo", 2.386, 9.1, 8.811], ["P", 0.795, 10.889, 9.236], ["Mo", 2.386, 5.996, 9.613], ["P", 0.795, 7.76, 10.148], ["Mo", 2.386, 3.008, 10.269], ["Mo", 2.386, 11.344, 11.039], ["P", 0.795, 4.865, 11.165], ["P", 0.795, 1.496, 11.262], ["Mo", 2.386, 8.2, 11.919], ["P", 0.795, 10.024, 12.381], ["Mo", 0.795, 3.044, 12.967], ["P", 2.386, 1.066, 13.299], ["Mo", 0.795, 6.161, 13.494], ["P", 2.386, 4.424, 14.122], ["Mo", 0.795, 9.18, 14.526], ["P", 2.386, 7.388, 14.814], ["Mo", 0.795, 0.72, 15.173], ["P", 2.386, 10.596, 15.652], ["Mo", 0.795, 3.895, 15.922], ["P", 2.386, 2.093, 16.427], ["Mo", 0.795, 6.973, 16.693], ["P", 2.386, 5.207, 17.241], ["Mo", 0.795, 10.146, 17.464], ["P", 2.386, 8.342, 17.963], ["Mo", 0.795, 1.628, 18.244], ["P", 2.386, 11.49, 18.769], ["Mo", 0.795, 4.76, 19.052], ["P", 2.386, 2.963, 19.547], ["Mo", 0.795, 7.908, 19.795], ["P", 2.386, 6.12, 20.328], ["Mo", 0.795, 11.047, 20.589], ["P", 2.386, 9.249, 21.097], ["Mo", 0.795, 2.524, 21.357], ["P", 2.386, 0.73, 21.879]], "upper_crystal": {"fills_the_heights_above_A": 22.006, "vectors_A": [[-3.1813, 0.0, 0.0], [0.0, -11.6648, 0.0], [0.0, 3.1405, 0.7771]], "atoms_A": [["Mo", 3.977, 10.147, 17.473], ["P", 2.386, 11.493, 18.768]]}}, "notes_on_the_results": {"doubts": ["In the transmission's longer slab r²SCAN leaves a force of 0.13 eV/Å on a relaxed atom."]}, "run_times": ["r²SCAN relaxation between two leads, in our DFT code (84 atoms): 11 s on one H100.", "r²SCAN transmission in our DFT code (126 atoms): 85 s on one H100.", "PBEsol transmission in our DFT code (126 atoms): 93 s on one H100.", "LAK transmission in our DFT code (126 atoms): 107 s on one H100."]}